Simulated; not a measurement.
{"formula": "C16H17NO3S2", "space_group": "P-1", "property": "spin–orbit splittings at the band edges", "method": {"name": "r²SCAN with spin–orbit coupling", "program": "dft", "known_error": "In our tests on 11 semiconductors with no atom heavier than tellurium, r²SCAN's split-off energies were typically 5% under the measured ones (in Carrier and Wei, arXiv:cond-mat/0403409), while its gaps are usually too narrow, and its spin splittings have had only one test against measurement (Sakano et al., arXiv:1205.3005)."}, "notes": ["The bands, and so the gap, were made self-consistent with spin–orbit coupling, with no atom moved.", "The crystal has an inversion, which with time reversal keeps every level twofold, so no band's spins are split.", "The remaining notes are on the crystal's structure and ground state.", "In a crystal of molecules, the gap in r²SCAN+rVV10 was typically 35 to 45% narrower than by G₀W₀ in our tests."], "values": {"r²SCAN_gap_without_the_coupling_eV": 2.37, "r²SCAN_gap_with_the_coupling_eV": 2.37, "valence_top_at": "Γ", "conduction_bottom_at": "Γ", "valence_spin_splitting_meV": 0, "valence_spin_splitting_coefficient_α_eV_Å": 0, "conduction_spin_splitting_meV": 0, "conduction_spin_splitting_coefficient_α_eV_Å": 0}, "structure": {"cell": {"a": 6.629, "b": 7.862, "c": 15.033, "alpha": 74.96, "beta": 88.9, "gamma": 78.01}, "sites": [["C", "2i", 0.0208, 0.3017, 0.399], ["C", "2i", 0.035, 0.9581, 0.6462], ["C", "2i", 0.0535, 0.329, 0.8432], ["C", "2i", 0.0656, 0.2728, 0.948], ["C", "2i", 0.0829, 0.173, 0.3494], ["C", "2i", 0.1529, 0.6979, 0.5478], ["C", "2i", 0.2073, 0.9586, 0.5926], ["C", "2i", 0.2179, 0.4425, 0.8183], ["C", "2i", 0.2666, 0.1814, 0.2974], ["C", "2i", 0.2611, 0.2261, 0.6238], ["C", "2i", 0.2664, 0.8278, 0.5437], ["C", "2i", 0.2977, 0.4517, 0.3436], ["C", "2i", 0.342, 0.0468, 0.2438], ["C", "2i", 0.368, 0.316, 0.2956], ["C", "2i", 0.3724, 0.1932, 0.0542], ["C", "2i", 0.392, 0.3436, 0.8894], ["H", "2i", -0.0135, 0.0605, 0.6827], ["H", "2i", 0.0362, 0.6293, 0.0221], ["H", "2i", 0.0263, 0.1417, 0.9763], ["H", "2i", 0.0928, 0.2083, 0.8178], ["H", "2i", 0.1014, 0.5989, 0.1828], ["H", "2i", 0.1069, 0.3008, 0.5978], ["H", "2i", 0.1588, 0.578, 0.8267], ["H", "2i", 0.1954, 0.5989, 0.5087], ["H", "2i", 0.2602, 0.1757, 0.6988], ["H", "2i", 0.2706, 0.4548, 0.7482], ["H", "2i", 0.3298, 0.9103, 0.2806], ["H", "2i", 0.3729, 0.3119, 0.6068], ["H", "2i", 0.4005, 0.8342, 0.5016], ["H", "2i", 0.4842, 0.431, 0.907], ["H", "2i", 0.5056, 0.3268, 0.2564], ["H", "2i", 0.5013, 0.0488, 0.2237], ["H", "2i", 0.4961, 0.2343, 0.8683], ["O", "2i", 0.1281, 0.4332, 0.397], ["O", "2i", 0.3276, 0.0819, 0.5821], ["O", "2i", 0.3714, 0.582, 0.3421], ["N", "2i", 0.2825, 0.2659, 0.9709], ["S", "2i", 0.1941, 0.1062, 0.136], ["S", "2i", 0.3794, 0.8183, 0.9217]], "relaxed_in": "r²SCAN+rVV10", "starting_structure": "a measured one from the Crystallography Open Database"}, "ground_state": {"method": "r²SCAN+rVV10", "program": "dft", "energy_above_hull_meV_per_atom": 191, "magnetic_order": "none"}, "notes_on_the_results": {"notes": ["Without the coupling, neither edge is a threefold level that lies clear of the other bands, so no split-off energy is given.", "The remaining notes are on the crystal's structure and ground state.", "Its volume ends 6% smaller than in the measured structure from which it began. The calculation leaves out thermal and zero-point expansion."]}, "run_times": {"this_property": ["r²SCAN single point, 2 runs (78 atoms): 20 s (18 k-points) and 26 s (60 k-points) on 16 vCPUs.", "r²SCAN single point with band energies, 2 runs (78 atoms, 18 k-points): 20 s (bands at 45 k-points) and 39 s (bands at 70 k-points) on 16 vCPUs (AMD EPYC).", "r²SCAN+SOC single point with band energies (78 atoms, 18 k-points, with a search for the band edges over many further k-points): 34 s on 16 vCPUs (AMD EPYC).", "Together these used 37 vCPU-minutes."]}}